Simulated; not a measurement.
{"formula": "Bi3Ni18AsS16", "space_group": "I4/mmm", "property": "orbital make-up of the electronic states", "method": {"name": "r²SCAN, with Löwdin's projections of the states", "program": "our DFT code", "known_error": "In our tests on 61 crystals, our DFT code and VASP agreed within 0.05 eV on a centre and 1 point on a share nine times in ten, but another choice of orbitals often changes a share by 10 to 60% of itself, and typically moves a centre by 0.1 eV, or by 0.3 for an early metal's d and 0.7 for a metal's p."}, "notes": ["Our DFT code projects the states on free atoms' orbitals, made orthogonal by Löwdin's method, and our own script averages over energy, so counts and shares are approximate.", "A shell's centre is the mean energy of the middle 80% of its filled states, over all its element's atoms, and its marks are the means around their 10% and 90% points. Its count includes its share of the bonds, so a formally empty shell has one too.", "Energies are from the Fermi level, and states are counted down to −12 eV, or −17 for Bi 6s, Bi 6p, As 4s, As 4p and S 3p. A shell may have gaps between its marks, so its centre is a mean and needn't be a level. Weight in a distant band can pull a mark far out, and the centre too.", "Densities of states are of both spins, and are converged to about 5%, except beside narrow peaks and in dips. Those at the Fermi level are averaged over about 0.1 eV, so beside a steep edge they take in its tail.", "The rest of the states lies in shells that aren't named, such as most elements' outer s, or in no orbital, as between the atoms. Most metals' empty p shells aren't projected on, so their neighbours' counts and shares take in part of that weight.", "These states are calculated without spin–orbit coupling, which would split Bi 6p."], "values": {"filled_shells": {"Bi 6s": {"electrons_per_atom": 1.9, "centre_eV": -11.24, "lower_mark_eV": -13.3, "upper_mark_eV": -5.0}, "Bi 6p": {"electrons_per_atom": 2.8, "centre_eV": -4.15, "lower_mark_eV": null, "upper_mark_eV": -1.3}, "Ni 3d": {"electrons_per_atom": 8.8, "centre_eV": -2.36, "lower_mark_eV": -4.7, "upper_mark_eV": -1.0}, "As 4s": {"electrons_per_atom": 1.7, "centre_eV": -12.33, "lower_mark_eV": -12.6, "upper_mark_eV": -6.1}, "As 4p": {"electrons_per_atom": 3.7, "centre_eV": -4.92, "lower_mark_eV": -7.0, "upper_mark_eV": -2.7}, "S 3p": {"electrons_per_atom": 4.6, "centre_eV": -5.25, "lower_mark_eV": -7.5, "upper_mark_eV": -1.9}}, "states_at_the_fermi_level_per_eV_per_atom": 0.26, "mean_states_per_eV_per_atom_in_ranges_from_the_fermi_level": {"−1.5 to 0 eV": 0.66, "−0.3 to 0 eV": 0.24, "0 to 0.3 eV": 0.49, "0 to 1.5 eV": 0.57}, "shares_at_the_fermi_level_percent": {"Ni 3d": 54, "S 3p": 25, "Bi 6p": 8, "As 4p": 3, "Bi 6s": 1, "the rest": 8}, "states_at_the_fermi_level_per_eV_per_atom_of_its_element": {"Bi 6s": 0.032, "Bi 6p": 0.27, "Ni 3d": 0.3, "As 4s": 0.024, "As 4p": 0.31, "S 3p": 0.16}}, "structure": {"cell": {"a": 10.212, "c": 10.751}, "sites": [["Bi", "2a", 0, 0, 0], ["Bi", "4d", 0, 0.5, 0.25], ["Ni", "4c", 0, 0.5, 0], ["Ni", "16m", 0.1445, 0.1445, 0.3788], ["Ni", "16m", 0.1714, 0.1714, 0.1256], ["As", "2b", 0, 0, 0.5], ["S", "16l", 0.1632, 0.3479, 0], ["S", "16n", 0, 0.2269, 0.2412]], "relaxed_in": "r²SCAN", "starting_structure": "a measured one from the Crystallography Open Database"}, "ground_state": {"method": "r²SCAN", "program": "our DFT code", "energy_above_hull_meV_per_atom": 17, "magnetic_order": "none"}, "notes_on_the_results": {"notes": ["Part of Bi 6p lies far down, among the s bands, which pull its lower mark down to −9.5 eV, so that isn't given as a value.", "Within 1.5 eV of the Fermi level the density of states, per eV and atom and averaged over about 0.1 eV, is highest (1.57) at the lower end of that range. Within 1.5 eV of the Fermi level it is lowest (0.19) at −0.10 eV."]}, "run_times": {"this_property": ["Our DFT code, r²SCAN single point with density of states (38 atoms, 5×5×5 k-mesh, 9×9×9 k-mesh for the density of states): 2.3 min on 16 vCPUs (AMD EPYC)."]}}